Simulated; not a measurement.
{"material": "amorphous SiO₂/largely crystalline HfO₂ with an oxide layer of 50% C and 50% Dy", "family": "dipole layers between amorphous silica and largely crystalline hafnia", "design": {"dopant": "Dy", "codopant": "C", "share": 50}, "added_cations_1e14_per_cm2": {"C": 3.63, "Dy": 3.63}, "method": "Learned potentials made this structure. NEP89 quenched the two films, and PET-MAD relaxed them, and then, with every mass set to 25 u, melted the middle of the stack at 5000 K, held it at 3200 K for 4.5 ps, cooled it to 1400 K in 9 ps and then to 100 K, and relaxed it. r²SCAN in our DFT code at 500 eV (PAW, Γ point, dipole correction) then relaxed it for up to 12 steps, towards 0.12 eV/Å. Atoms tagged 0 stayed where the potentials put them, and those tagged 2 moved as one body. The undoped stacks' and crystalline oxides' values were calculated beforehand in our DFT code, with the same PAW files. A threshold shift is the vacuum step of a blank, which is the same stack with a layer of HfO₂, less this stack's. The learned potential is poor for open 4f shells, so it melted Y in place of Dy, and only the DFT relaxation tells the two apart. There Dy is trivalent, with its 4f electrons held in the core, so their levels are left out of the gap. In trials with C alone, no chain of bonds joined the silica to the hafnia in 12 of 16 cells. The shift of such a cell is that of two separate faces with the oxide between them, and not of a bonded gate stack. About half of the carbon was free CO₂.", "check_against_measurements": "This method missed its check: for six elements, differences between mean shifts were 0.32 V off, where 0.25 was allowed and predicting no change gives 0.44. That supports a large change's direction, and not its size. The other quantities are unchecked. No measured shift was compared for C. Measured with Dy alone, in other stacks: about −0.25 V from a 1 nm cap, of which an unknown share reached the interface (Van Elshocht et al., Journal of Vacuum Science and Technology B 27, 209, 2009).", "limits": "There is no silicon channel, gate metal or fixed charge, and the layer was put at the interface by hand. The potentials have no explicit long-range electrostatics. PET-MAD's energies favour large dipoles more than r²SCAN's do, so it probably exaggerates differences between layers. The slab's free faces can set its gap. The melt's height is fixed by an assumed volume for each oxide, which the added thickness mostly repeats.", "note": "This is one small glass. Its step scatters from glass to glass by 0.6 to 1.2 V, depending on the layer, so only the mean of many is a prediction. A state's shares are as our DFT code divides it among the atoms, and another division would give other shares.", "caution": "Some of these results are doubtful; see the notes after them.", "zero_of_the_shifts": "The blank only adds HfO₂ to HfO₂, which should shift nothing, yet its vacuum step lies 0.26 ± 0.05 V from that of the stack with no layer, for an unknown cause. So the zero of these shifts is unsure by about that much, and those from the blank were mostly more negative than the measured ones.", "threshold_shift_of_all_cells_V": {"mean": -0.302, "standard_error": 0.087, "cells": 124, "mean_from_the_stack_with_no_layer": -0.033}, "r2SCAN": {"vacuum_step_hafnia_less_silica_eV": -0.665, "slab_gap_eV": 4.289, "highest_filled_state_shares": {"O": 0.95, "Si": 0.0, "Hf": 0.03, "Dy": 0.01, "C": 0.0}, "lowest_empty_state_shares": {"O": 0.39, "Si": 0.0, "Hf": 0.6, "Dy": 0.0, "C": 0.0}, "threshold_shift_V": -0.975, "largest_force_left_eV_per_angstrom": 0.461, "dopants": {"C": {"effective_coordination_number": 2.24, "oxygen_bond_angstrom": 1.192, "share_of_its_oxygens_on_Si": 0.0, "share_of_its_oxygens_on_Hf": 0.22}, "Dy": {"effective_coordination_number": 5.24, "oxygen_bond_angstrom": 2.257, "share_of_its_oxygens_on_Si": 0.22, "share_of_its_oxygens_on_Hf": 0.67}}, "Si_O_Si_bridges": 45, "oxygens_on_one_Si": 6, "O_O_bonds": 0}, "HSE06_on_that_structure": {"vacuum_step_hafnia_less_silica_eV": -0.74, "slab_gap_eV": 5.334}, "structure_from_the_learned_potentials": {"cell_angstrom": [10.5, 10.5, 30.0], "elements": "O O Si O Si O Si O O O O Si O Si O O Si O O O O O O Si O O O O Si O O O Si Si Si O O Si O O Si O Si O O Si Si O O Si O Si Si O Si Si O O O O O O O O O O O Si O O Si Si O O Hf Hf O O O Hf Hf O O O O Hf Hf O Hf O Hf Hf O O O O O O O Hf Hf O O O O O O O O O Hf Hf O O O Hf Hf O O Hf O Hf O O O O Hf O Hf Hf O Hf Hf O O O O O Hf O Hf O O O O O O O O O O Dy Dy C O C O O C Dy Dy O O O O C", "tags": "0000110011101101010100000011000010000101101100111010111101000110010010101112212211121221222121112122111121111221121212222122211122211222121212211111111111111111111111", "positions_angstrom": [[2.664, 7.051, 7.592], [5.564, 3.476, 8.064], [6.219, 0.589, 7.094], [2.446, 10.055, 9.004], [4.294, 4.002, 11.848], [5.807, 10.405, 12.794], [6.163, 3.412, 6.563], [1.375, 8.033, 5.559], [8.359, 9.464, 12.295], [6.83, 6.438, 10.181], [8.782, 1.283, 10.627], [8.824, 4.387, 7.381], [5.085, 5.44, 12.038], [5.949, 1.553, 12.633], [7.292, 1.156, 8.206], [1.318, 5.551, 9.626], [5.41, 6.345, 6.07], [4.25, 6.973, 10.012], [6.736, 7.254, 5.76], [10.342, 9.879, 10.253], [0.376, 8.959, 7.811], [8.032, 5.595, 8.061], [9.531, 3.603, 8.621], [0.558, 3.048, 8.643], [3.46, 4.846, 8.642], [6.916, 9.828, 6.359], [4.682, 2.698, 12.749], [6.326, 1.647, 10.999], [0.179, 8.973, 6.212], [4.008, 6.889, 5.376], [3.392, 2.081, 8.664], [5.607, 4.732, 5.746], [1.393, 4.543, 10.929], [7.649, 8.38, 6.551], [3.836, 6.4, 8.519], [9.908, 4.815, 6.241], [5.872, 1.86, 6.097], [8.872, 10.136, 10.881], [5.21, 6.528, 7.668], [1.322, 7.965, 10.206], [9.984, 5.334, 17.117], [7.77, 8.082, 8.162], [5.505, 6.734, 11.069], [9.393, 6.96, 9.913], [9.162, 8.438, 5.914], [3.307, 0.58, 8.041], [7.976, 6.8, 9.115], [8.478, 5.512, 16.62], [0.398, 5.634, 11.744], [0.934, 4.253, 6.135], [2.686, 4.312, 11.88], [4.21, 3.451, 8.927], [7.333, 1.02, 9.864], [6.64, 1.922, 14.044], [1.012, 9.274, 9.281], [6.802, 9.086, 12.887], [0.987, 2.714, 5.514], [4.712, 3.51, 10.408], [1.383, 4.032, 7.664], [1.86, 5.415, 5.502], [4.829, 0.07, 7.79], [1.043, 3.107, 10.21], [7.487, 9.878, 10.013], [2.594, 0.757, 6.586], [7.766, 3.491, 6.582], [1.535, 0.794, 14.482], [0.278, 0.039, 5.706], [2.464, 6.873, 5.972], [5.939, 7.953, 12.036], [0.528, 1.597, 7.895], [0.397, 6.648, 10.397], [1.073, 1.298, 6.365], [2.367, 5.01, 18.51], [6.425, 7.428, 17.306], [9.044, 5.455, 20.5], [2.531, 8.754, 24.204], [1.061, 8.757, 22.81], [3.408, 2.338, 16.346], [9.032, 8.765, 22.603], [2.533, 1.752, 24.203], [9.438, 8.781, 20.466], [10.296, 0.025, 21.029], [10.322, 7.006, 21.008], [1.386, 0.005, 24.624], [5.758, 3.37, 17.168], [2.532, 5.25, 24.201], [10.449, 3.503, 23.088], [2.596, 7.166, 20.154], [7.786, 5.255, 24.188], [3.83, 7.002, 24.574], [5.195, 7.004, 23.098], [3.316, 1.795, 20.507], [3.829, 0.003, 24.579], [9.96, 3.556, 20.837], [0.07, 8.924, 18.64], [7.366, 5.46, 13.976], [9.032, 1.754, 22.606], [4.739, 1.661, 19.037], [1.064, 5.252, 22.805], [5.193, 0.004, 23.1], [3.444, 5.274, 20.414], [6.173, 10.43, 17.343], [5.081, 10.474, 21.009], [5.043, 6.855, 20.954], [3.778, 8.758, 22.618], [3.966, 10.239, 15.986], [2.226, 3.58, 20.63], [4.823, 3.546, 20.894], [4.855, 5.247, 18.858], [6.308, 8.755, 22.804], [5.196, 3.503, 23.097], [0.827, 3.466, 18.946], [5.327, 8.708, 19.182], [6.31, 1.752, 22.811], [8.06, 10.149, 19.918], [10.451, 7.004, 23.086], [3.627, 8.922, 20.481], [9.083, 7.007, 24.556], [6.639, 0.002, 24.622], [7.785, 8.755, 24.189], [9.036, 5.256, 22.603], [4.741, 8.739, 17.12], [1.385, 3.504, 24.624], [9.081, 0.007, 24.566], [3.782, 1.751, 22.617], [2.516, 10.495, 20.726], [2.559, 0.692, 17.142], [3.089, 9.378, 18.28], [7.787, 1.753, 24.194], [10.447, 0.007, 23.091], [3.83, 3.5, 24.573], [6.222, 0.191, 19.324], [9.102, 1.562, 20.401], [6.31, 5.255, 22.803], [6.64, 3.508, 24.619], [1.388, 7.001, 24.619], [7.234, 2.013, 19.774], [9.08, 3.506, 24.559], [6.249, 6.782, 19.271], [3.782, 5.25, 22.617], [5.964, 3.43, 19.143], [1.064, 1.755, 22.809], [6.641, 7.006, 24.617], [8.016, 7.328, 20.03], [3.65, 7.046, 16.851], [0.479, 3.712, 14.021], [7.07, 8.518, 14.375], [10.111, 5.348, 18.823], [2.142, 1.871, 18.722], [0.312, 9.376, 14.03], [7.286, 4.915, 19.698], [8.185, 7.59, 16.007], [3.837, 4.576, 16.859], [0.918, 10.334, 14.252], [9.176, 9.378, 16.954], [6.327, 5.214, 14.404], [0.363, 3.977, 16.959], [2.348, 4.754, 14.904], [10.291, 9.54, 17.498], [1.834, 7.236, 18.043], [5.495, 1.523, 15.894], [0.203, 6.732, 16.655], [5.275, 5.002, 14.858], [10.002, 1.973, 18.784], [0.712, 10.237, 16.939], [1.395, 4.222, 14.484]]}, "structure_after_r2SCAN": {"cell_angstrom": [10.5, 10.5, 30.0], "elements": "O O Si O Si O Si O O O O Si O Si O O Si O O O O O O Si O O O O Si O O O Si Si Si O O Si O O Si O Si O O Si Si O O Si O Si Si O Si Si O O O O O O O O O O O Si O O Si Si O O Hf Hf O O O Hf Hf O O O O Hf Hf O Hf O Hf Hf O O O O O O O Hf Hf O O O O O O O O O Hf Hf O O O Hf Hf O O Hf O Hf O O O O Hf O Hf Hf O Hf Hf O O O O O Hf O Hf O O O O O O O O O O Dy Dy C O C O O C Dy Dy O O O O C", "tags": "0000110011101101010100000011000010000101101100111010111101000110010010101112212211121221222121112122111121111221121212222122211122211222121212211111111111111111111111", "positions_angstrom": [[2.664, 7.051, 7.592], [5.564, 3.476, 8.064], [6.219, 0.589, 7.094], [2.446, 10.055, 9.004], [4.36, 4.134, 11.802], [5.819, 10.633, 12.622], [6.163, 3.412, 6.563], [1.375, 8.033, 5.559], [8.374, 9.514, 12.34], [6.827, 6.531, 10.19], [8.769, 1.307, 10.645], [8.824, 4.387, 7.381], [5.116, 5.575, 12.005], [6.057, 1.754, 12.379], [7.292, 1.156, 8.206], [1.279, 5.574, 9.574], [5.41, 6.345, 6.07], [4.239, 7.047, 9.985], [6.736, 7.254, 5.76], [10.345, 9.905, 10.246], [0.376, 8.959, 7.811], [8.032, 5.595, 8.061], [9.531, 3.603, 8.621], [0.558, 3.048, 8.643], [3.46, 4.846, 8.642], [6.916, 9.828, 6.359], [4.794, 2.84, 12.693], [6.259, 1.732, 10.734], [0.179, 8.973, 6.212], [4.008, 6.889, 5.376], [3.392, 2.081, 8.664], [5.607, 4.732, 5.746], [1.403, 4.58, 10.887], [7.649, 8.38, 6.551], [3.836, 6.4, 8.519], [9.908, 4.815, 6.241], [5.872, 1.86, 6.097], [8.898, 10.173, 10.908], [5.21, 6.528, 7.668], [1.312, 7.979, 10.214], [10.988, 6.047, 16.476], [7.77, 8.082, 8.162], [5.496, 6.863, 11.046], [9.387, 6.972, 9.911], [9.162, 8.438, 5.914], [3.307, 0.58, 8.041], [7.978, 6.807, 9.111], [9.505, 6.193, 15.873], [0.424, 5.657, 11.728], [0.934, 4.253, 6.135], [2.758, 4.414, 11.736], [4.21, 3.451, 8.927], [7.364, 1.016, 9.818], [7.136, 2.227, 13.45], [1.012, 9.28, 9.28], [6.731, 9.306, 12.822], [0.987, 2.714, 5.514], [4.781, 3.634, 10.37], [1.383, 4.032, 7.664], [1.86, 5.415, 5.502], [4.829, 0.07, 7.79], [1.052, 3.126, 10.206], [7.517, 9.881, 10.041], [2.594, 0.757, 6.586], [7.766, 3.491, 6.582], [2.513, 1.114, 13.824], [0.278, 0.039, 5.706], [2.464, 6.873, 5.972], [5.92, 8.095, 12.028], [0.528, 1.597, 7.895], [0.389, 6.661, 10.386], [1.073, 1.298, 6.365], [3.283, 5.736, 17.95], [7.465, 8.045, 16.795], [10.002, 6.189, 19.872], [3.512, 9.484, 23.569], [2.042, 9.487, 22.176], [4.221, 3.011, 15.839], [10.013, 9.495, 21.969], [3.514, 2.482, 23.569], [10.383, 9.494, 19.847], [11.25, 0.739, 20.389], [11.298, 7.726, 20.363], [2.367, 0.735, 23.99], [6.637, 4.153, 16.564], [3.514, 5.98, 23.567], [11.43, 4.233, 22.454], [3.549, 7.874, 19.569], [8.767, 5.985, 23.553], [4.812, 7.732, 23.939], [6.176, 7.734, 22.464], [4.312, 2.475, 19.877], [4.81, 0.733, 23.944], [10.943, 4.275, 20.199], [0.941, 9.541, 17.975], [8.174, 6.322, 13.274], [10.013, 2.484, 21.971], [5.701, 2.35, 18.341], [2.045, 5.982, 22.17], [6.174, 0.734, 22.466], [4.38, 5.988, 19.82], [7.16, 11.078, 16.688], [6.061, 11.2, 20.358], [5.979, 7.622, 20.356], [4.759, 9.488, 21.983], [4.866, 10.959, 15.442], [3.206, 4.274, 20.036], [5.807, 4.244, 20.269], [5.777, 5.968, 18.283], [7.289, 9.485, 22.17], [6.178, 4.233, 22.463], [1.78, 4.156, 18.387], [6.267, 9.407, 18.503], [7.291, 2.482, 22.177], [9.029, 10.859, 19.253], [11.432, 7.734, 22.452], [4.605, 9.62, 19.834], [10.064, 7.737, 23.922], [7.621, 0.732, 23.988], [8.766, 9.485, 23.555], [10.017, 5.986, 21.968], [5.773, 9.366, 16.352], [2.366, 4.234, 23.99], [10.062, 0.737, 23.932], [4.763, 2.481, 21.983], [3.503, 11.194, 20.119], [3.432, 1.307, 16.603], [3.996, 10.024, 17.656], [8.768, 2.483, 23.559], [11.428, 0.737, 22.456], [4.811, 4.23, 23.939], [7.187, 0.873, 18.656], [10.041, 2.268, 19.762], [7.291, 5.985, 22.169], [7.622, 4.238, 23.984], [2.369, 7.731, 23.985], [8.187, 2.714, 19.103], [10.061, 4.236, 23.924], [7.195, 7.483, 18.722], [4.763, 5.98, 21.983], [6.925, 4.156, 18.527], [2.045, 2.485, 22.174], [7.623, 7.736, 23.983], [8.942, 8.032, 19.52], [4.618, 7.695, 16.246], [1.336, 3.73, 13.957], [6.922, 8.928, 14.395], [11.008, 6.059, 18.171], [3.056, 2.533, 18.177], [0.988, 9.966, 13.238], [8.248, 5.63, 19.064], [8.985, 8.188, 15.353], [4.704, 5.282, 16.304], [1.748, 10.789, 13.542], [10.079, 9.892, 16.244], [7.209, 6.042, 13.851], [1.344, 4.666, 16.383], [3.103, 5.177, 14.417], [11.17, 10.117, 16.821], [2.809, 7.981, 17.454], [6.303, 2.237, 15.465], [1.261, 7.398, 16.026], [6.243, 5.8, 14.439], [10.94, 2.681, 18.151], [1.573, 10.854, 16.281], [2.179, 4.445, 14.296]]}, "notes_on_the_results": {"known_limit": "Where our DFT code holds a lanthanide's 4f shell in the core, it uses pslibrary's PAW files with an added f projector. That projector was set by agreement with VASP, so a repeat in VASP isn't wholly independent. "}, "run_times": ["melt and quench of 2 cells with the learned potential PET-MAD, 64 runs (166 atoms): 3,417 to 6,874 s each on 4 vCPUs (AMD EPYC, Intel Xeon).", "r²SCAN relaxation in our DFT code, 124 runs (166 atoms): 164 to 922 s each on 16 vCPUs (AMD EPYC, Intel Xeon).", "HSE06 single point in our DFT code, 4 runs (166 atoms): 474 to 797 s each on 16 vCPUs (AMD EPYC, Intel Xeon)."]}